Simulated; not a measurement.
{"formula": "Ba3Sc2ZrO9", "space_group": "P-3m1", "property": "magnetocrystalline anisotropy and orbital moments", "method": {"name": "r²SCAN with spin–orbit coupling, by second variation with a local stand-in for r²SCAN's exchange–correlation kernel in the spins' response", "program": "dft", "known_error": "On 20 ferromagnetic metals in our tests, given their measured structures and orders, it had the measured easy direction for 15 and the anisotropy constant within a factor of two for 10, but another order can reverse its sign."}, "notes": ["These values belong to the calculated collinear order, which may well not be the real one, and another order would have others.", "The finest k-mesh has 1,920 points, with 126 empty bands and a smearing of 0.1 eV.", "An element's sites are numbered as they come in the structure.", "The remaining notes are on the crystal's structure and ground state.", "r²SCAN can give a metal moments that are too large, or that the real one lacks, and can choose the wrong order."], "caution": "The crystal's structure or ground state is in some doubt; see the notes after the results.", "structure": {"cell": {"a": 5.922, "c": 7.27}, "sites": [["Ba", "1a", 0, 0, 0], ["Ba", "2d", "1/3", "2/3", 0.33], ["Sc", "2d", "1/3", "2/3", 0.83], ["Zr", "1b", 0, 0, 0.5], ["O", "3e", 0.5, 0, 0], ["O", "6i", 0.1661, 0.8339, 0.6666]], "relaxed_in": "r²SCAN", "starting_structure": "a calculated one from the Alexandria database"}, "values": {"anisotropy_constant_MJ_per_m3": null}, "ground_state": {"method": "r²SCAN", "program": "dft", "energy_above_hull_meV_per_atom": 67, "magnetic_order": "ferromagnetic"}, "notes_on_the_results": {"notes": ["None of the figures below is given as a value, since it is an oxide or a halide that comes out as a metal, which is often false and then spoils the anisotropy.", "Spin–orbit coupling is added to the collinear state by second variation. In r²SCAN the spin moments within atomic spheres are O1 0.35, O2 0.17 μB. The net spin moment gives μ₀M = 0.11 T.", "The easy axis comes out as c. Spins at right angles to it, along a, cost 0.0111 meV per magnetic atom more, so K = 0.0242 MJ/m³, to within about 0.0110 from the k-points and their smearing.", "Orbital moments within atomic spheres, in second variation, with the spins along c and then along a, and positive where parallel to the atom's spin: O1 0.007 and 0.006; O2 0.003 and 0.003 μB.", "The remaining notes are on the crystal's structure and ground state.", "The ground state's Fermi level lies about 0.4 eV below a gap of about 4.1 eV, with 2 holes between them for every 15 atoms. The crystal's carriers and moments are those of holes in its anions' p bands. A functional without exact exchange spreads such holes too far, and so can a hybrid on the same symmetric structure. A real crystal would probably trap them, on single anions or in bonds between two, and not be a magnetic metal."]}, "run_times": {"this_property": ["r²SCAN single point with force-theorem magnetic anisotropy, 2 runs (15 atoms, 240 k-points, spin-polarised): 26 s and 92 s (1,920-point k-mesh for the non-self-consistent bands) on 16 vCPUs (AMD EPYC).", "pymatgen, Ewald sums of magnetic dipoles: 1 s on 4 vCPUs (Intel Xeon).", "Together these used 32 vCPU-minutes."]}}